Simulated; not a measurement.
{"material": "amorphous Sn₄₅Zn₂₃W₂₀In₁₂ oxide", "family": "amorphous oxide semiconductors", "design": {"base": "Sn", "second": "W", "second_percent": 20, "third": "In", "third_percent": 12, "fourth": "Zn", "fourth_percent": 23}, "nominal_atomic_percent": {"In": 4.12, "O": 65.64, "Sn": 15.46, "W": 6.87, "Zn": 7.9}, "method": "One cell of this glass, which learned potentials quenched from the melt and DFT then relaxed. One cell's values scatter about the glass's. Springs kept the hot anions from pairing. So fast a quench leaves more disorder than a real glass has, and the composition may really crystallise or unmix. VASP then calculated the cells in r²SCAN+rVV10 at one k-point, without spin. A cell counts as relaxed if no force is over 0.15 eV/Å. A learned potential proposes how the ions follow a strain or a field, and directions in which it slides are pinned. That can leave one cell's modulus a fifth too high. The moduli are Voigt's averages, an upper bound. Neighbours are counted within 1.32 times the cation's usual distance to its three nearest anions, and their means are over the cations. The mean bond length averages each kind of bond's median. The formation energy is from the elements' crystals and molecules, whose runs had their own cutoff and k-meshes, with no correction. The electrons' responses are plain r²SCAN's. ε∞ is from our DFT code, by perturbation theory on a 3×3×3 mesh, with the cells as VASP had relaxed them. The ions' part of κ is VASP's, with Born charges from a finite field at one k-point. The spectrum is VASP's, of independent electrons on a 3×3×3 mesh, with the empty bands raised by HSE06's shift. Tauc's line is fitted where α is 30,000 to 200,000 per cm, and no gap is given where it ends well below the cells' lowest transitions. The index is at 633 nm, from our DFT code's ε∞, with that spectrum's dispersion.", "check_against_measurements": {"summary": "Against measurements on dense films and bulk glasses of oxides and oxynitrides, this method's mean error, and its root-mean-square error in a change, were: density 1% low and 5% (45 cases); Young's modulus 18% low and 21% (29 cases); index 1% high and 3% (34 cases); dielectric constant κ 3% low and 37% (76 cases); Tauc gap 13% low and 23% (31 cases, and 1 with no value). Over amorphous materials of all sorts, they were 1% high and 2% for 50 bond lengths, and 1% high and 13% for 53 coordination numbers. No formation energy or thermal conductivity was compared. Those cases had ε∞ from VASP's finite field at one k-point, so the index and κ with our DFT code's ε∞ haven't been compared with measurements.", "properties": {"density": {"bar": "met", "least_change_taken_as_resolved": "12%"}, "Young's modulus": {"bar": "missed, with an error in a change of 21% (23% among films), against a bar of 11% and 64% for predicting no change", "least_change_taken_as_resolved": "26%"}, "refractive index": {"bar": "missed, with an error in a change of 4.1% among films, against a bar of 3.5% and 19% for predicting no change", "least_change_taken_as_resolved": "7%"}, "dielectric constant κ": {"bar": "missed, with an error in a change of 37% (45% among films), against a bar of 15% and 90% for predicting no change", "least_change_taken_as_resolved": "57%"}, "mean bond length": {"bar": "missed, with an error in a change of 2.7% among films, against a bar of 2% and 22% for predicting no change", "least_change_taken_as_resolved": "4%"}, "mean coordination number": {"bar": "missed, with an error in a change of 13% (15% among films), against a bar of 10% and 69% for predicting no change", "least_change_taken_as_resolved": "17%"}}}, "atoms_in_the_cell": {"In": 4, "O": 65, "Sn": 15, "W": 7, "Zn": 8}, "density_g_per_cm3": 6.74, "youngs_modulus_gpa": 103.013, "mean_coordination": 5.5, "mean_bond_length_angstrom": 2.016, "formation_energy_ev_per_atom": -1.861, "static_dielectric_constant": 16.128, "refractive_index": 2.151, "tauc_gap_ev": 3.342, "bulk_modulus_gpa": 97.497, "shear_modulus_gpa": 38.905, "electronic_dielectric_constant": 4.405, "hse06_gap_between_levels_at_gamma_ev": 3.133, "failures": [], "structure_from_the_learned_potential": {"cubic_cell_side_angstrom": 10.871, "positions_angstrom": {"In": [[6.907, 10.64, 1.42], [4.472, 10.302, 7.691], [5.37, 8.815, 4.363], [2.943, 3.695, 6.12]], "O": [[2.623, 7.055, 6.849], [2.686, 8.464, 10.132], [8.556, 7.89, 5.528], [5.483, 7.39, 5.91], [9.419, 1.992, 5.941], [4.421, 2.24, 5.943], [7.327, 5.42, 5.427], [1.644, 10.603, 4.854], [9.377, 10.245, 4.908], [3.838, 8.91, 1.694], [9.243, 1.854, 8.44], [7.856, 10.104, 7.426], [7.103, 1.117, 5.149], [6.21, 1.856, 2.12], [10.69, 9.143, 2.209], [5.899, 1.0, 8.039], [5.431, 7.044, 3.193], [2.322, 4.528, 0.005], [1.108, 1.601, 7.42], [7.29, 5.511, 2.405], [3.307, 3.183, 8.257], [0.379, 7.748, 5.025], [7.155, 3.249, 7.249], [0.589, 3.219, 9.265], [5.764, 10.483, 3.231], [2.102, 1.919, 10.716], [4.191, 6.64, 0.58], [9.578, 4.877, 6.563], [5.67, 3.859, 3.757], [10.618, 4.768, 0.644], [1.688, 6.682, 1.641], [0.058, 5.001, 3.944], [5.563, 3.425, 9.657], [8.753, 0.36, 2.185], [7.74, 8.617, 2.823], [8.313, 3.12, 3.427], [5.007, 8.519, 8.702], [8.891, 4.473, 9.167], [0.554, 7.033, 9.565], [7.527, 1.02, 10.55], [3.803, 5.807, 9.254], [1.138, 4.386, 6.692], [2.251, 9.626, 7.478], [3.575, 1.163, 3.256], [7.817, 3.633, 0.77], [8.995, 7.139, 0.546], [10.339, 1.999, 0.5], [3.247, 0.533, 8.959], [9.244, 6.755, 3.066], [6.102, 5.717, 8.415], [5.234, 4.282, 1.132], [10.789, 1.34, 3.333], [10.541, 8.932, 7.532], [6.689, 6.125, 10.868], [3.337, 5.479, 3.84], [4.994, 10.762, 0.189], [3.222, 8.4, 4.189], [1.694, 0.303, 1.938], [4.55, 4.943, 6.419], [0.166, 10.33, 10.211], [1.879, 2.62, 4.663], [1.494, 3.075, 2.125], [4.676, 10.311, 5.678], [6.571, 8.556, 0.684], [8.394, 7.235, 8.143]], "Sn": [[7.777, 5.153, 7.453], [5.443, 5.621, 4.705], [3.416, 7.133, 2.605], [8.922, 1.175, 4.112], [2.261, 6.502, 10.538], [1.072, 9.023, 9.056], [2.022, 8.64, 5.737], [5.17, 1.081, 4.534], [10.496, 3.146, 7.306], [7.752, 1.324, 7.105], [8.728, 2.596, 10.232], [10.629, 0.006, 1.246], [4.694, 8.676, 10.751], [4.491, 6.746, 7.554], [9.658, 8.62, 3.813]], "W": [[7.636, 7.151, 1.665], [6.83, 3.498, 2.326], [1.686, 1.07, 3.713], [8.827, 8.626, 7.108], [2.164, 1.961, 8.846], [0.964, 3.391, 0.457], [5.305, 5.114, 10.411]], "Zn": [[10.835, 6.075, 2.256], [8.929, 4.979, 4.357], [5.295, 3.056, 7.591], [0.365, 5.884, 5.721], [3.651, 10.842, 1.667], [1.813, 4.352, 3.549], [5.72, 1.409, 9.98], [9.776, 5.966, 10.022]]}}, "structure_relaxed_by_dft": {"cubic_cell_side_angstrom": 10.784, "positions_angstrom": {"In": [[6.879, 10.519, 1.384], [4.438, 10.249, 7.592], [5.471, 8.753, 4.275], [2.844, 3.619, 6.236]], "O": [[2.549, 6.963, 6.673], [2.667, 8.381, 9.979], [8.406, 7.799, 5.482], [5.418, 7.286, 5.792], [9.341, 2.02, 5.909], [4.282, 2.127, 6.012], [7.217, 5.313, 5.332], [1.694, 10.599, 4.837], [9.266, 10.156, 4.944], [3.798, 8.885, 1.605], [9.199, 1.77, 8.391], [7.725, 10.008, 7.4], [7.025, 1.117, 5.121], [6.166, 1.83, 1.872], [10.581, 9.013, 2.186], [5.856, 0.996, 8.011], [5.449, 6.992, 3.07], [2.362, 4.494, 0.085], [1.094, 1.656, 7.375], [7.199, 5.406, 2.409], [3.29, 3.074, 8.329], [0.355, 7.73, 4.955], [7.096, 3.223, 7.215], [0.575, 3.128, 9.312], [5.668, 10.478, 3.148], [2.148, 1.898, 10.734], [4.16, 6.595, 0.521], [9.486, 4.882, 6.43], [5.57, 3.644, 3.735], [10.554, 4.755, 0.66], [1.673, 6.693, 1.599], [0.101, 5.022, 3.94], [5.56, 3.387, 9.604], [8.695, 0.299, 2.213], [7.611, 8.559, 2.852], [8.236, 3.067, 3.367], [4.975, 8.436, 8.562], [8.923, 4.388, 8.998], [0.523, 6.987, 9.441], [7.554, 0.925, 10.442], [3.721, 5.732, 9.115], [1.109, 4.438, 6.839], [2.245, 9.536, 7.354], [3.554, 1.302, 3.204], [7.8, 3.639, 0.716], [8.889, 7.078, 0.542], [10.28, 1.972, 0.597], [3.153, 0.379, 8.956], [9.111, 6.687, 3.043], [6.035, 5.677, 8.352], [5.184, 4.275, 1.144], [10.685, 1.34, 3.334], [10.431, 8.907, 7.46], [6.637, 6.077, 0.007], [3.381, 5.469, 3.728], [4.978, 10.682, 0.144], [3.261, 8.378, 4.096], [1.691, 0.276, 1.961], [4.485, 4.856, 6.349], [0.213, 10.309, 10.111], [1.821, 2.685, 4.697], [1.512, 3.002, 2.193], [4.707, 10.207, 5.597], [6.517, 8.476, 0.666], [8.333, 7.163, 8.108]], "Sn": [[7.694, 5.13, 7.344], [5.357, 5.503, 4.586], [3.426, 7.131, 2.518], [8.837, 1.176, 4.104], [2.213, 6.44, 10.414], [1.07, 8.981, 8.937], [2.025, 8.612, 5.601], [5.1, 1.133, 4.514], [10.365, 3.18, 7.329], [7.691, 1.307, 7.069], [8.718, 2.526, 10.174], [10.567, 10.764, 1.265], [4.657, 8.639, 10.592], [4.413, 6.677, 7.428], [9.537, 8.554, 3.804]], "W": [[7.526, 7.066, 1.672], [6.75, 3.449, 2.247], [1.68, 1.156, 3.686], [8.722, 8.562, 7.048], [2.126, 1.845, 8.868], [0.978, 3.369, 0.517], [5.242, 5.083, 10.3]], "Zn": [[10.752, 6.091, 2.25], [8.888, 4.89, 4.335], [5.241, 3.005, 7.558], [0.419, 5.89, 5.736], [3.682, 0.035, 1.671], [1.843, 4.371, 3.545], [5.727, 1.419, 9.949], [9.664, 5.941, 9.909]]}}, "run_times": ["r²SCAN response to a field in our DFT code, 4 runs (99 to 102 atoms): 30 to 32 s each on one H100."]}